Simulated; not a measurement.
{"formula": "Na2TbYSe4", "space_group": "P2/m", "property": "effective masses", "method": {"name": "r²SCAN+rVV10 without spin–orbit coupling or phonons, as the bare bands' conductivity masses, averaged over each edge's carriers at 300 K", "program": "Our DFT code and BoltzTraP2 26.3.1", "known_error": "We have no test with 4f electrons in the core, and in our tests against HSE06 with spin–orbit coupling, r²SCAN's mean masses were 8% off for the electrons of 12 semiconductors and 13% off for the holes of nine, which were mostly too light."}, "notes": ["A carrier's mass is the harmonic mean over directions.", "The distance to the next band is the least at one k-point, among the states within 0.1 eV of the edge.", "Real 4f levels, which are left out, can lie within the gap, and then take the place of a band edge.", "Spin–orbit coupling splits a degenerate valence top, and can make the holes' density-of-states mass lighter.", "Coordinates of k are in the reciprocal axes of the conventional cell.", "The remaining notes are on the crystal's structure and ground state.", "Tb is calculated as trivalent, with its 4f electrons held in the core, so their moment and levels are left out. Its PAW file is pslibrary's, regenerated with an added f projector that was set by agreement with VASP.", "The gap in r²SCAN+rVV10 is usually too narrow, but the 4f levels that are left out, above all Pr's and Tb's, can really lie inside a wide gap, and make the real one narrower still."], "values": {"electron_mass_mₑ": 0.51, "electron_masses_by_direction_mₑ": {"along b": 0.45, "at 2° from a": 0.46, "at 2° from the normal to the ab plane": 0.67}, "electron_density_of_states_mass_mₑ": 1.3, "effective_density_of_conduction_states_at_300_K_per_cm3": 3.6e+19, "conduction_bottom_at": "zone-boundary point k = (0.5, 0.5, −0.5)", "distance_to_the_next_conduction_band_eV": 0.0, "hole_mass_mₑ": 0.78, "hole_masses_by_direction_mₑ": {"along b": 0.58, "along a": 0.58, "normal to the ab plane": 2.4}, "hole_density_of_states_mass_mₑ": 1.5, "effective_density_of_valence_states_at_300_K_per_cm3": 4.7e+19, "valence_top_at": "Γ", "distance_to_the_next_valence_band_eV": 0.0}, "structure": {"cell": {"a": 7.131, "b": 4.117, "c": 7.266, "beta": 109.08}, "sites": [["Na", "1a", 0, 0, 0], ["Na", "1e", 0.5, 0.5, 0], ["Tb", "1f", 0, 0.5, 0.5], ["Y", "1g", 0.5, 0, 0.5], ["Se", "2m", 0.245, 0, 0.7337], ["Se", "2n", 0.2561, 0.5, 0.2666]], "relaxed_in": "r²SCAN+rVV10", "starting_structure": "a calculated one from the Alexandria database"}, "ground_state": {"method": "r²SCAN+rVV10", "program": "our DFT code", "energy_above_hull_meV_per_atom": 0, "magnetic_order_without_4f_moments": "none"}, "notes_on_the_results": {"notes": ["The conduction band comes within 0.02 eV of its bottom at Γ too.", "Two bands meet at the conduction bottom, to within 5 meV.", "Two bands meet at the valence top, to within 5 meV."]}, "run_times": {"this_property": ["Our DFT code, r²SCAN+rVV10 single point with band energies (8 atoms, 54 k-points, bands at 78 k-points): 24 s on 4 vCPUs (Intel Xeon).", "Our DFT code, r²SCAN+rVV10 single point with band energies, 4 runs (8 atoms, 54 k-points): from 11 s (bands at 260 k-points) to 23 s (bands at 289 k-points) on 16 vCPUs (Intel Xeon), summing to 62 s.", "BoltzTraP2, band interpolation and Boltzmann transport (8 atoms, 5 bands, 595 irreducible k-points): 7 s on 4 vCPUs (AMD EPYC).", "Together these used 19 vCPU-minutes."]}}